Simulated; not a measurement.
{"formula": "Rh5SnAs", "space_group": "P4/mmm", "property": "orbital make-up of the electronic states", "method": {"name": "r²SCAN, with Löwdin's projections of the states", "program": "our DFT code", "known_error": "In our tests on 61 crystals, our DFT code and VASP agreed within 0.05 eV on a centre and 1 point on a share nine times in ten, but another choice of orbitals often changes a share by 10 to 60% of itself, and typically moves a centre by 0.1 eV, or by 0.3 for an early metal's d and 0.7 for a metal's p."}, "notes": ["Our DFT code projects the states on free atoms' orbitals, made orthogonal by Löwdin's method, and our own script averages over energy, so counts and shares are approximate.", "A shell's centre is the mean energy of the middle 80% of its filled states, over all its element's atoms, and its marks are the means around their 10% and 90% points. Its count includes its share of the bonds, so a formally empty shell has one too.", "Energies are from the Fermi level, and states are counted down to −12 eV, or −17 for Sn 5s, Sn 5p, As 4s and As 4p. A shell may have gaps between its marks, so its centre is a mean and needn't be a level. Weight in a distant band can pull a mark far out, and the centre too.", "Densities of states are of both spins, and are converged to about 5%, except beside narrow peaks and in dips. Those at the Fermi level are averaged over about 0.1 eV, so beside a steep edge they take in its tail.", "The rest of the states lies in shells that aren't named, such as most elements' outer s, or in no orbital, as between the atoms. Most metals' empty p shells aren't projected on, so their neighbours' counts and shares take in part of that weight.", "These states are calculated without spin–orbit coupling, which would split Sn 5p."], "structure": {"cell": {"a": 4.02, "c": 6.619}, "sites": [["Rh", "1a", 0, 0, 0], ["Rh", "4i", 0, 0.5, 0.286], ["Sn", "1c", 0.5, 0.5, 0], ["As", "1b", 0, 0, 0.5]], "relaxed_in": "r²SCAN", "starting_structure": "a calculated one from the Open Quantum Materials Database"}, "values": {"filled_shells": {"Rh 4d": {"electrons_per_atom": 8.3, "centre_eV": -2.52, "lower_mark_eV": -5.0, "upper_mark_eV": -0.7}, "Sn 5s": {"electrons_per_atom": 1.3, "centre_eV": -8.55, "lower_mark_eV": -9.5, "upper_mark_eV": -3.1}, "Sn 5p": {"electrons_per_atom": 2.5, "centre_eV": -4.27, "lower_mark_eV": -6.0, "upper_mark_eV": -1.8}, "As 4s": {"electrons_per_atom": 1.5, "centre_eV": -12.65, "lower_mark_eV": -13.0, "upper_mark_eV": -7.4}, "As 4p": {"electrons_per_atom": 3.4, "centre_eV": -5.16, "lower_mark_eV": -6.5, "upper_mark_eV": -1.5}}, "states_at_the_fermi_level_per_eV_per_atom": 0.89, "mean_states_per_eV_per_atom_in_ranges_from_the_fermi_level": {"−1.5 to 0 eV": 1.33, "−0.3 to 0 eV": 0.7, "0 to 0.3 eV": 1.06, "0 to 1.5 eV": 0.45}, "shares_at_the_fermi_level_percent": {"Rh 4d": 84, "As 4p": 5, "Sn 5p": 3, "Sn 5s": 2, "the rest": 6}, "states_at_the_fermi_level_per_eV_per_atom_of_its_element": {"Rh 4d": 1.05, "Sn 5s": 0.12, "Sn 5p": 0.16, "As 4s": 0.013, "As 4p": 0.33}}, "ground_state": {"method": "r²SCAN", "program": "our DFT code", "energy_above_hull_meV_per_atom": 76, "magnetic_order": "none"}, "notes_on_the_results": {"notes": ["Within 1.5 eV of the Fermi level the density of states, per eV and atom and averaged over about 0.1 eV, is highest (1.97) at −1.05 eV. It stays above half of that from −2.48 to −0.53 eV, which reaches beyond those 1.5 eV. Within 1.5 eV of the Fermi level it is lowest (0.11) at +0.90 eV."]}, "run_times": {"this_property": ["Our DFT code, r²SCAN single point with density of states (7 atoms, 486 k-points, 2,560-point k-mesh for the density of states): 45 s on 4 vCPUs (Intel Xeon)."]}}